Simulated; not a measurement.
{"formula": "CrPd8Pt2", "space_group": "C2/m", "property": "magnetic ground state among collinear orders", "method": {"name": "r²SCAN", "program": "dft", "known_error": "On metals of V to Ni other than oxides and halides in our tests, it told rightly whether a magnet has a net moment or is an antiferromagnet in 82 of 96, made strong magnets' net moments 14% too large on average, and gave moments to 13 of 22 that have no magnetic order. Its competing phases and elements may have used any of our builds. Put on one zero, their energies agreed within 0.13 meV per atom in nine of ten, but about one magnetic run in fifty ended in another state."}, "notes": ["The moments are spins alone, and a site's is that within a sphere whose radius is about 0.4 of its atom's shortest bond.", "A label such as Pd1 counts that element's sites, in the structure's order.", "The values with spin–orbit coupling rest on a further run, with no atom moved and the spins started along c. All the others leave it out.", "The polarisation is averaged over about 0.1 eV.", "Moments that are too large can reverse the polarisation's sign, as they do in iron.", "r²SCAN puts the magnetic metals Cr, Fe and Co too low in energy beside many of their compounds, so one that has been made can seem unstable, most of all where that element is among its competing phases.", "In our tests r²SCAN made most magnetic metals' net moments too large, a few by over half. A weak moment can be several times too large, and even a large one may not be real."], "caution": "Some of these results are doubtful; see the notes after them.", "values": {"magnetic_order": "ferromagnetic", "kind_of_order_is_decided_in_this_method": true, "net_moment_μB_per_formula_unit": 1.6, "magnetisation_T": 0.11, "site_moments_μB": {"Cr": 3.21, "Pd1": -0.2, "Pd2": -0.15, "Pd3": -0.17, "Pd4": -0.18, "Pt": -0.25}, "spin_polarisation_at_fermi_level_percent": 52, "with_spin_orbit": {"sizes_of_spin_moments_μB": {"Cr": 3.21, "Pd": 0.13, "Pt": 0.2}, "net_spin_moment_μB_per_formula_unit": 2.03}, "without_it_on_the_same_k_points": {"sizes_of_spin_moments_μB": {"Cr": 3.21, "Pd": 0.17, "Pt": 0.25}, "net_spin_moment_μB_per_formula_unit": 1.64}, "list_of_orders": [{"order": "parallel spins", "energy_meV_per_magnetic_atom": 0}, {"order": "spins opposed in none of the Cr–Cr pairs at 3.90 Å, all at 6.15 Å and all at 7.32 Å", "energy_meV_per_magnetic_atom": 9.1}, {"order": "spins opposed in all of the Cr–Cr pairs at 3.90 Å, none at 6.15 Å and half at 7.32 Å", "energy_meV_per_magnetic_atom": 17.4}, {"order": "spins opposed in none of the Cr–Cr pairs at 3.90 Å, half at 6.15 Å and none at 7.32 Å", "energy_meV_per_magnetic_atom": 18.9}]}, "structure": {"cell": {"a": 14.104, "b": 3.903, "c": 6.15, "beta": 104.74}, "sites": [["Cr", "2a", 0, 0, 0], ["Pd", "4i", 0.0898, 0, 0.4493], ["Pd", "4i", 0.1805, 0, 0.9077], ["Pd", "4i", 0.3653, 0, 0.822], ["Pd", "4i", 0.4554, 0, 0.2686], ["Pt", "4i", 0.2735, 0, 0.3656]], "relaxed_in": "r²SCAN", "starting_structure": "a calculated one from the Alexandria database"}, "ground_state": {"method": "r²SCAN", "program": "dft", "energy_above_hull_meV_per_atom": 37}, "notes_on_the_results": {"notes": ["By their coarse meshes of k-points, the list's energies can be several meV off.", "The opposed moments on Pt are too small to count in the order's name, and over 0.5 μB they would make it ferrimagnetic.", "This is the lowest state found from seven collinear starts. The list's distances and energies, per Cr, are from rougher runs with fewer k-points, on the structure relaxed from parallel spins. With the two compared states relaxed and with the full k-points, the best other state lies 11.2 meV per Cr higher. The list leaves out further states, from +24 up."]}}